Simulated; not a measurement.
{"material": "amorphous Ge₃₄Sb₃₄Te₃₂", "family": "selector and phase-change alloys", "design": {"base": "Ge", "second": "Te", "second_percent": 32, "third": "Sb", "third_percent": 34, "fourth": null, "fourth_percent": 0}, "nominal_atomic_percent": {"Ge": 34.0, "Sb": 34.0, "Te": 32.0}, "method": "One cell of this glass, which learned potentials quenched from the melt and DFT then relaxed. One cell's values scatter about the glass's. The melts were cooled under a load, which was chosen to bring six trial glasses near their measured densities. So fast a quench leaves more disorder than a real glass has, and the composition may really crystallise or unmix. VASP then calculated the cells in r²SCAN+rVV10 at one k-point, without spin. A cell counts as relaxed if no force is over 0.15 eV/Å. A learned potential proposes how the ions follow a strain or a field, and directions in which it slides are pinned. That can leave one cell's modulus a fifth too high. The moduli are Voigt's averages, an upper bound. Neighbours are counted within 0.4 Å of the sum of their covalent radii but not across four-membered rings, and their means are over the atoms. The mean bond length averages each kind of bond's median. The formation energy is from the elements' crystals and molecules, whose runs had their own cutoff and k-meshes, with no correction. The electrons' responses are plain r²SCAN's. The spectrum is of independent electrons on a finer mesh, with the empty bands raised by HSE06's shift. Tauc's line is fitted where α is 100,000 to 400,000 per cm. The index is at 1550 nm, from that spectrum alone. The index leaves out the defects' absorption, below the Tauc gap or under 0.25 eV in r²SCAN. A nearly gapless cell's index can be a fifth from the others'.", "check_against_measurements": {"summary": "Against measurements on chalcogenide films and glasses, this method's mean error, and its root-mean-square error in a change, were: density 3% low and 4% (32 cases, and 1 with no value); Young's modulus 14% low and 20% (32 cases); index 7% high and 11% (18 cases); dielectric constant κ 4% high and 24% (8 cases, and 2 with no value); Tauc gap 22% low and 29% (27 cases). Over amorphous materials of all sorts, they were 1% high and 2% for 50 bond lengths, and 1% high and 13% for 53 coordination numbers. Between like materials the Tauc gap did no better than predicting no change. There were too few cases to judge dielectric constant κ. No formation energy or thermal conductivity was compared.", "properties": {"density": {"bar": "met", "least_change_taken_as_resolved": "10%"}, "Young's modulus": {"bar": "missed, with an error in a change of 20%, against a bar of 13% and 44% for predicting no change", "least_change_taken_as_resolved": "22%"}, "refractive index": {"bar": "missed, with an error in a change of 11%, against a bar of 3.5% and 22% for predicting no change", "least_change_taken_as_resolved": "13%"}, "mean bond length": {"bar": "missed, with an error in a change of 2.7% among films, against a bar of 2% and 22% for predicting no change", "least_change_taken_as_resolved": "4%"}, "mean coordination number": {"bar": "missed, with an error in a change of 13% (15% among films), against a bar of 10% and 69% for predicting no change", "least_change_taken_as_resolved": "17%"}}, "failed": {"Tauc gap, between like materials": "an error in a change of 29%, against a bar of 9% and 24% for predicting no change"}}, "atoms_in_the_cell": {"Ge": 34, "Sb": 34, "Te": 32}, "density_g_per_cm3": 5.732, "youngs_modulus_gpa": 27.386, "mean_coordination": 3.06, "mean_bond_length_angstrom": 2.735, "formation_energy_ev_per_atom": 0.104, "bulk_modulus_gpa": 22.158, "shear_modulus_gpa": 10.582, "failures": [], "structure_from_the_learned_potential": {"cubic_cell_side_angstrom": 14.474, "positions_angstrom": {"Ge": [[3.996, 6.203, 1.421], [6.868, 9.22, 10.365], [0.694, 0.063, 7.407], [7.162, 8.037, 3.374], [6.885, 9.652, 1.614], [6.618, 8.319, 14.064], [11.992, 1.059, 12.971], [2.666, 1.261, 8.286], [1.52, 8.651, 3.356], [13.677, 1.669, 6.292], [13.951, 12.896, 8.705], [4.995, 13.264, 1.867], [0.949, 5.069, 5.171], [11.811, 7.001, 10.946], [3.149, 3.909, 5.099], [0.629, 8.15, 13.397], [8.261, 10.425, 8.722], [9.414, 7.162, 8.842], [3.107, 2.29, 14.139], [6.448, 14.364, 8.407], [4.514, 9.035, 13.027], [10.089, 5.58, 1.774], [12.976, 13.242, 12.752], [5.687, 2.822, 8.281], [4.696, 10.755, 1.82], [0.142, 13.668, 10.948], [7.708, 5.923, 2.278], [8.94, 12.53, 5.153], [12.149, 2.827, 11.105], [1.258, 0.582, 13.732], [10.528, 9.366, 9.065], [4.489, 4.301, 3.028], [4.249, 0.384, 10.039], [12.493, 8.135, 3.221]], "Sb": [[2.145, 3.741, 9.088], [10.885, 1.402, 6.206], [1.378, 11.455, 14.094], [2.774, 9.125, 0.581], [3.771, 6.96, 11.559], [9.074, 11.143, 1.44], [11.318, 12.764, 8.664], [4.767, 7.543, 4.424], [4.096, 13.47, 5.11], [7.044, 10.54, 6.342], [4.212, 1.68, 6.172], [8.584, 11.953, 13.136], [7.888, 6.576, 6.774], [13.128, 11.474, 0.466], [7.038, 1.219, 12.465], [8.149, 3.568, 7.495], [11.818, 9.83, 6.666], [4.833, 10.78, 11.013], [12.821, 0.239, 2.458], [8.541, 9.081, 12.438], [6.293, 5.69, 0.031], [13.864, 4.265, 3.149], [6.115, 6.675, 9.946], [8.983, 8.777, 5.133], [0.682, 9.787, 11.193], [0.867, 5.793, 12.044], [3.014, 8.99, 9.65], [12.485, 8.937, 13.56], [7.946, 2.183, 0.579], [1.194, 13.126, 5.221], [5.481, 8.172, 7.147], [11.12, 4.522, 4.064], [10.657, 8.162, 1.274], [8.62, 6.1, 11.204]], "Te": [[0.092, 10.634, 7.537], [4.578, 2.637, 11.931], [14.337, 4.071, 7.354], [6.952, 4.081, 3.975], [8.605, 3.371, 10.322], [0.274, 1.898, 10.999], [13.552, 2.124, 0.391], [1.44, 7.52, 5.868], [13.812, 10.363, 3.454], [10.567, 1.858, 3.157], [5.853, 13.243, 13.7], [2.078, 13.475, 1.43], [4.519, 12.542, 7.778], [7.927, 13.339, 2.779], [10.979, 1.002, 9.155], [14.288, 6.713, 1.882], [2.646, 13.341, 11.618], [4.115, 5.05, 7.291], [14.226, 7.486, 9.778], [12.157, 7.125, 5.699], [11.386, 11.667, 11.362], [4.596, 1.946, 1.797], [12.665, 5.13, 12.846], [9.858, 4.094, 14.121], [9.933, 0.186, 14.37], [0.623, 1.294, 3.983], [7.855, 0.318, 6.033], [2.096, 4.642, 0.228], [3.833, 10.249, 4.274], [11.401, 5.532, 8.591], [8.03, 12.806, 9.855], [11.775, 13.3, 5.363]]}}, "structure_relaxed_by_dft": {"cubic_cell_side_angstrom": 14.577, "positions_angstrom": {"Ge": [[4.023, 6.348, 1.533], [6.941, 9.286, 10.448], [0.592, 0.051, 7.481], [7.365, 8.25, 3.408], [6.988, 9.851, 1.627], [6.7, 8.5, 14.198], [12.082, 1.139, 13.057], [2.55, 1.281, 8.36], [1.595, 8.605, 3.28], [13.714, 1.638, 6.309], [13.945, 12.997, 8.817], [4.904, 13.4, 1.766], [0.924, 5.1, 5.145], [12.097, 6.941, 10.787], [3.186, 4.014, 5.117], [0.651, 8.165, 13.482], [8.376, 10.44, 8.784], [9.507, 7.178, 8.987], [3.12, 2.274, 14.329], [6.615, 14.528, 8.52], [4.612, 9.183, 13.101], [10.18, 5.614, 1.753], [13.237, 13.474, 13.027], [5.567, 3.08, 8.248], [4.76, 10.885, 1.817], [0.075, 13.901, 11.013], [7.82, 6.092, 2.319], [9.023, 12.582, 5.128], [12.13, 2.946, 11.166], [1.22, 0.586, 13.848], [10.695, 9.407, 9.207], [4.582, 4.378, 3.074], [4.214, 0.416, 10.055], [12.588, 8.128, 3.255]], "Sb": [[1.937, 3.75, 9.181], [10.93, 1.348, 6.237], [1.341, 11.463, 14.075], [2.846, 9.252, 0.531], [3.877, 7.021, 11.738], [9.22, 11.264, 1.44], [11.286, 12.748, 8.925], [4.929, 7.728, 4.372], [4.077, 13.584, 5.244], [6.999, 10.631, 6.487], [4.096, 1.753, 6.24], [8.805, 11.946, 13.127], [8.056, 6.729, 6.801], [13.293, 11.301, 0.588], [6.996, 1.064, 12.667], [8.042, 3.768, 7.337], [11.86, 9.882, 6.755], [4.901, 10.897, 11.043], [12.834, 0.317, 2.376], [8.656, 9.068, 12.511], [6.33, 5.883, 0.116], [13.94, 4.226, 3.142], [6.156, 6.719, 10.034], [9.124, 9.191, 5.186], [0.587, 9.737, 11.096], [1.004, 5.766, 12.178], [3.061, 9.068, 9.784], [12.586, 8.883, 13.621], [8.169, 2.031, 0.652], [1.176, 13.115, 5.381], [5.564, 8.143, 7.141], [11.193, 4.508, 4.074], [10.795, 8.209, 1.235], [8.602, 5.994, 11.281]], "Te": [[0.144, 10.703, 7.721], [4.665, 2.626, 12.164], [14.359, 4.066, 7.333], [7.066, 4.204, 4.005], [8.471, 3.351, 10.183], [0.186, 2.044, 11.105], [13.65, 2.234, 0.411], [1.463, 7.574, 5.807], [13.984, 10.349, 3.431], [10.551, 1.899, 3.132], [5.914, 13.217, 13.811], [1.957, 13.493, 1.385], [4.559, 12.758, 7.96], [7.967, 13.412, 2.807], [11.132, 0.964, 9.141], [14.399, 6.719, 1.885], [2.573, 13.462, 11.594], [3.975, 5.207, 7.384], [14.542, 7.303, 9.704], [12.166, 7.207, 5.756], [11.63, 11.773, 11.662], [4.552, 1.958, 1.959], [12.812, 5.123, 12.818], [9.983, 4.024, 14.244], [10.142, 0.083, 14.505], [0.525, 1.223, 4.023], [7.866, 0.281, 6.085], [2.159, 4.68, 0.287], [3.842, 10.356, 4.278], [11.42, 5.454, 8.551], [8.109, 12.824, 9.969], [11.791, 13.367, 5.411]]}}, "run_times": ["melt and quench on a learned NEP in LAMMPS, and an anneal on PET-MAD-S 1.6, 6 runs (100 atoms): 823 to 942 s each on 4 vCPUs (AMD EPYC).", "r²SCAN+rVV10 relaxation in VASP, 6 runs (100 atoms): 322 to 1,035 s each on 16 vCPUs (AMD EPYC, Intel Xeon).", "r²SCAN response to a field in VASP, with no result, 3 runs: 78 to 6,560 s each on 16 vCPUs (AMD EPYC, Intel Xeon).", "r²SCAN+rVV10 elastic constants in VASP, 6 runs (100 atoms): 660 to 1,305 s each on 16 vCPUs (AMD EPYC).", "HSE06 levels in VASP, 4 runs (100 atoms): 172 to 304 s each on 16 vCPUs (AMD EPYC, Intel Xeon).", "r²SCAN optical spectrum in VASP, 4 runs (100 atoms): 335 to 764 s each on 16 vCPUs (AMD EPYC, Intel Xeon).", "r²SCAN response to a field in VASP (100 atoms): 4,045 s on 16 vCPUs (AMD EPYC).", "r²SCAN+rVV10 force constants in VASP (100 atoms): 574 s on 16 vCPUs (AMD EPYC)."]}